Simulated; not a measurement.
{"material": "SiH on HfNCl", "family": "stacked monolayers of unlike semiconductors", "design": {"first": "HfNCl", "second": "SiH"}, "what": "The band offsets of one monolayer on another. The barrier for an electron is the second sheet's conduction edge less the first's, and for a hole the first's valence edge less the second's. Where a sheet's two faces are of different elements, the one named last faces the other sheet. A polar sheet's free structure may be given either way up. No sheet's stability was tested. Structures are Cartesian, in Å.", "method": "Each free sheet is relaxed in r²SCAN+rVV10 within its structure type, after a rough relaxation in PBEsol. Its band edges against the vacuum are HSE06's, with r²SCAN's shift by spin–orbit coupling. A slightly strained common cell, relaxed in r²SCAN+rVV10, adds the dipole that joining makes. It stands for a twisted or incommensurate stack, on which the spacing and binding depend. The sheets' mixing of states and screening of each other are left out, as are excitons, and an alloy is one ordered cell. All is in VASP, without spin polarisation.", "check_against_measurements": {"summary": "No barrier for electrons was scored against a measurement in this family. Five between dichalcogenides of Mo, W or Pt were missed by 0.07 eV on average (Baranowski 2017, Li 2021, Catanzaro 2023, Zhao 2024, Zhang 2025). The one that was found for another sheet, from MoS₂ into BN, is converted from two measurements for holes that disagree (Xing 2020, Huberich 2026), and the calculation is 1.3 eV under their mean. The barrier for holes failed its check, mostly through doubtful measurements that it missed by up to 2.8 eV, as from WSe₂ into SnS₂ (Zribi 2019). It was 0.4 to 0.5 eV too small into BN from three dichalcogenides (Ulstrup 2019, Sushko 2020, Magorrian 2022), and 0.4 too large from MoSe₂ into PbI₂ (Xiao 2020). From WS₂ into GaS it is 0.97 eV, against 0.58 for stoichiometric GaS and 0.92 for a sulphur-poor film (Lu 2021). The least change below is a guess from those misses. No binding energy was checked.", "properties": {"barrier for electrons": {"bar": "unchecked", "least_change_taken_as_resolved": "0.6 eV"}}, "failed": {"barrier for holes": "an error in a change of 1.12 eV, against a bar of 0.35 and 1.07 for predicting no change, mostly through three doubtful measurements among nine"}}, "first": {"name": "HfNCl", "formula": "HfNCl", "structure_type": "like β-ZrNCl", "edges_against_the_facing_vacuum_eV": {"r2SCAN": {"valence": -6.909, "conduction": -4.247}, "HSE06": {"valence": -7.413, "conduction": -4.01}, "HSE06_with_spin_orbit_shift": {"valence": -7.421, "conduction": -4.048}}, "edges_in_this_cell's_zone": ["0.06 Å⁻¹ from Γ", "K"], "gap_eV": 3.373, "least_direct_gap_eV": 3.602, "vacuum_rise_from_far_to_facing_side_eV": -0.0, "before_relaxing": {"symbols": ["Cl", "Hf", "N", "N", "Hf", "Cl"], "cell": [[3.62, 0.0, 0.0], [-1.81, 3.135012, 0.0], [0.0, 0.0, 20.081532]], "positions": [[1.81, 1.045004, 7.0], [0.0, 0.0, 8.740766], [-0.0, 2.090008, 9.190766], [0.0, 0.0, 10.890766], [-0.0, 2.090008, 11.340766], [1.81, 1.045004, 13.081532]]}, "relaxed": {"symbols": ["Cl", "Hf", "N", "N", "Hf", "Cl"], "cell": [[3.563949, 0.0, 0.0], [-1.781974, 3.08647, 0.0], [0.0, 0.0, 20.210818]], "positions": [[1.781974, 1.028823, 7.0], [0.0, -0.0, 8.801975], [0.0, 2.057647, 9.250031], [0.0, -0.0, 10.960787], [0.0, 2.057647, 11.408844], [1.781974, 1.028823, 13.210818]]}}, "second": {"name": "SiH", "formula": "SiH", "structure_type": "a honeycomb capped on both sides", "edges_against_the_facing_vacuum_eV": {"r2SCAN": {"valence": -5.288, "conduction": -2.831}, "HSE06": {"valence": -5.566, "conduction": -2.642}, "HSE06_with_spin_orbit_shift": {"valence": -5.55, "conduction": -2.643}}, "edges_in_this_cell's_zone": ["Γ", "M"], "gap_eV": 2.907, "least_direct_gap_eV": 3.195, "vacuum_rise_from_far_to_facing_side_eV": -0.0, "before_relaxing": {"symbols": ["H", "Si", "Si", "H"], "cell": [[3.7074, 0.0, 0.0], [-1.8537, 3.210703, 0.0], [0.0, 0.0, 17.428893]], "positions": [[0.0, 0.0, 7.0], [0.0, 0.0, 8.42], [-0.0, 2.140468, 9.008893], [-0.0, 2.140468, 10.428893]]}, "relaxed": {"symbols": ["H", "Si", "Si", "H"], "cell": [[3.856507, 0.0, 0.0], [-1.928253, 3.339833, 0.0], [0.0, 0.0, 17.708693]], "positions": [[0.0, 0.0, 7.0], [0.0, 0.0, 8.491607], [0.0, 2.226555, 9.217086], [0.0, 2.226555, 10.708693]]}}, "alignment": "type II, with electrons in HfNCl and holes in SiH, 1.46 eV apart", "barriers_from_first_into_second_eV": {"electron": 1.443, "hole": -1.908}, "stack": {"principal_strains": [[-0.0226, -0.0226], [0.0242, 0.0242]], "spacing_A": 2.664, "rigid_binding_meV_per_A2": 8.34, "rise_of_second_sheet_by_the_dipole_eV": 0.037, "before_relaxing": {"symbols": ["Cl", "Hf", "N", "N", "Hf", "Cl", "Cl", "Hf", "N", "N", "Hf", "Cl", "Cl", "Hf", "N", "N", "Hf", "Cl", "Cl", "Hf", "N", "N", "Hf", "Cl", "Cl", "Hf", "N", "N", "Hf", "Cl", "Cl", "Hf", "N", "N", "Hf", "Cl", "Cl", "Hf", "N", "N", "Hf", "Cl", "Cl", "Hf", "N", "N", "Hf", "Cl", "Cl", "Hf", "N", "N", "Hf", "Cl", "H", "Si", "Si", "H", "H", "Si", "Si", "H", "H", "Si", "Si", "H", "H", "Si", "Si", "H", "H", "Si", "Si", "H", "H", "Si", "Si", "H", "H", "Si", "Si", "H"], "cell": [[10.450457, 0.0, 0.0], [-5.225229, 9.050361, 0.0], [0.0, 0.0, 26.637511]], "positions": [[1.741742, 1.005595, 7.0], [0.0, 0.0, 8.801975], [-0.0, 2.011192, 9.250031], [0.0, 0.0, 10.960787], [-0.0, 2.011192, 11.408844], [1.741742, 1.005595, 13.210818], [-1e-06, 4.022382, 7.0], [-1.741743, 3.016787, 8.801975], [-1.741743, 5.027979, 9.250031], [-1.741743, 3.016787, 10.960787], [-1.741743, 5.027979, 11.408844], [-1e-06, 4.022382, 13.210818], [-1.741743, 7.039169, 7.0], [-3.483486, 6.033574, 8.801975], [-3.483486, 8.044765, 9.250031], [-3.483486, 6.033574, 10.960787], [-3.483486, 8.044765, 11.408844], [-1.741743, 7.039169, 13.210818], [5.225228, 1.005595, 7.0], [3.483486, 0.0, 8.801975], [3.483486, 2.011192, 9.250031], [3.483486, 0.0, 10.960787], [3.483486, 2.011192, 11.408844], [5.225228, 1.005595, 13.210818], [3.483485, 4.022382, 7.0], [1.741743, 3.016787, 8.801975], [1.741743, 5.027979, 9.250031], [1.741743, 3.016787, 10.960787], [1.741743, 5.027979, 11.408844], [3.483485, 4.022382, 13.210818], [1.741742, 7.039169, 7.0], [0.0, 6.033574, 8.801975], [-0.0, 8.044765, 9.250031], [0.0, 6.033574, 10.960787], [-0.0, 8.044765, 11.408844], [1.741742, 7.039169, 13.210818], [8.708714, 1.005595, 7.0], [6.966972, 0.0, 8.801975], [6.966971, 2.011192, 9.250031], [6.966972, 0.0, 10.960787], [6.966971, 2.011192, 11.408844], [8.708714, 1.005595, 13.210818], [6.966971, 4.022382, 7.0], [5.225229, 3.016787, 8.801975], [5.225228, 5.027979, 9.250031], [5.225229, 3.016787, 10.960787], [5.225228, 5.027979, 11.408844], [6.966971, 4.022382, 13.210818], [5.225228, 7.039169, 7.0], [3.483486, 6.033574, 8.801975], [3.483486, 8.044765, 9.250031], [3.483486, 6.033574, 10.960787], [3.483486, 8.044765, 11.408844], [5.225228, 7.039169, 13.210818], [7.028151, 1.462909, 19.637511], [7.028151, 1.462909, 18.145904], [4.788768, 1.031939, 17.420425], [4.788768, 1.031939, 15.928818], [6.28169, 5.341635, 19.637511], [6.28169, 5.341635, 18.145904], [4.042307, 4.910665, 17.420425], [4.042307, 4.910665, 15.928818], [3.295845, 2.755817, 19.637511], [3.295845, 2.755817, 18.145904], [1.056462, 2.324848, 17.420425], [1.056462, 2.324848, 15.928818], [0.31, 0.17, 19.637511], [0.31, 0.17, 18.145904], [3.295846, 8.789391, 17.420425], [3.295846, 8.789391, 15.928818], [2.549384, 6.634543, 19.637511], [2.549384, 6.634543, 18.145904], [0.310001, 6.203574, 17.420425], [0.310001, 6.203574, 15.928818], [-0.436461, 4.048726, 19.637511], [-0.436461, 4.048726, 18.145904], [7.774613, 3.617756, 17.420425], [7.774613, 3.617756, 15.928818], [-1.182922, 7.927452, 19.637511], [-1.182922, 7.927452, 18.145904], [-3.422306, 7.496482, 17.420425], [-3.422306, 7.496482, 15.928818]]}, "relaxed": {"symbols": ["Cl", "Hf", "N", "N", "Hf", "Cl", "Cl", "Hf", "N", "N", "Hf", "Cl", "Cl", "Hf", "N", "N", "Hf", "Cl", "Cl", "Hf", "N", "N", "Hf", "Cl", "Cl", "Hf", "N", "N", "Hf", "Cl", "Cl", "Hf", "N", "N", "Hf", "Cl", "Cl", "Hf", "N", "N", "Hf", "Cl", "Cl", "Hf", "N", "N", "Hf", "Cl", "Cl", "Hf", "N", "N", "Hf", "Cl", "H", "Si", "Si", "H", "H", "Si", "Si", "H", "H", "Si", "Si", "H", "H", "Si", "Si", "H", "H", "Si", "Si", "H", "H", "Si", "Si", "H", "H", "Si", "Si", "H"], "cell": [[10.450457, 0.0, 0.0], [-5.225229, 9.050361, 0.0], [0.0, 0.0, 26.670634]], "positions": [[1.741711, 1.005661, 7.000051], [2.5e-05, -5.7e-05, 8.828224], [-0.00032, 2.011007, 9.309952], [-3.7e-05, -0.000125, 11.026834], [-0.000328, 2.01123, 11.508203], [1.744351, 1.001106, 13.337602], [-2.1e-05, 4.022376, 7.000048], [-1.741484, 3.016991, 8.827937], [-1.74173, 5.028365, 9.309821], [-1.741034, 3.017901, 11.025882], [-1.741626, 5.02838, 11.507649], [-0.0013, 4.022815, 13.341175], [-1.741761, 7.039168, 7.000018], [-3.483466, 6.034015, 8.828079], [-3.483759, 8.045004, 9.309876], [-3.483264, 6.034628, 11.026382], [-3.483494, 8.044889, 11.50876], [-1.739481, 7.039214, 13.339495], [5.225189, 1.005639, 7.000152], [3.483192, -0.000218, 8.827873], [3.483035, 2.011148, 9.309735], [3.483098, -0.001142, 11.025327], [3.483155, 2.011071, 11.505135], [5.230503, 1.005505, 13.320389], [3.483477, 4.02238, 7.000096], [1.741343, 3.016779, 8.827942], [1.741776, 5.02793, 9.309907], [1.740322, 3.016688, 11.025988], [1.741548, 5.027733, 11.507864], [3.47983, 4.015638, 13.331027], [1.741686, 7.039139, 7.000032], [4.1e-05, 6.033518, 8.82788], [8.6e-05, 8.044658, 9.309679], [0.000349, 6.033089, 11.026507], [0.000309, 8.0445, 11.506324], [1.745165, 7.040863, 13.33913], [8.708643, 1.005613, 7.000066], [6.967341, -0.000294, 8.827843], [6.967202, 2.011166, 9.309698], [6.968193, -0.001058, 11.024965], [6.967057, 2.011225, 11.50448], [8.709544, 1.011577, 13.335053], [6.966961, 4.02234, 7.000105], [5.22512, 3.017039, 8.827756], [5.22545, 5.028568, 9.309769], [5.224652, 3.017376, 11.023866], [5.225231, 5.028083, 11.50653], [6.959594, 4.025861, 13.328334], [5.22522, 7.039135, 7.0], [3.483478, 6.033739, 8.828033], [3.483994, 8.044489, 9.309778], [3.482846, 6.033572, 11.026526], [3.483675, 8.044474, 11.508382], [5.223008, 7.038895, 13.340682], [7.028561, 1.462512, 19.670534], [7.028064, 1.46312, 18.178293], [4.788329, 1.031636, 17.496696], [4.784367, 1.032269, 16.007701], [6.282369, 5.341923, 19.669231], [6.281388, 5.340804, 18.176794], [4.041992, 4.910815, 17.491475], [4.045012, 4.915281, 16.000192], [3.295006, 2.756773, 19.669854], [3.295174, 2.754812, 18.177576], [1.055815, 2.32678, 17.487738], [1.05539, 2.327579, 15.99596], [0.310128, 0.170271, 19.668674], [0.310078, 0.170476, 18.176165], [3.29556, 8.788002, 17.489961], [3.295056, 8.784877, 15.998177], [2.548719, 6.634345, 19.670634], [2.549456, 6.635015, 18.178195], [0.311016, 6.203985, 17.487576], [0.308539, 6.202593, 15.99489], [-0.435811, 4.048997, 19.67013], [-0.435979, 4.049429, 18.178036], [7.776452, 3.617021, 17.492069], [7.780055, 3.614989, 16.001519], [-1.183283, 7.926355, 19.669369], [-1.182806, 7.926566, 18.176933], [-3.421986, 7.496373, 17.487741], [-3.422729, 7.497247, 15.995113]]}}, "run_times": ["r²SCAN+rVV10 relaxation of a free sheet in VASP, on 9×9 k-points (6 atoms): 499 s on 16 vCPUs (AMD EPYC).", "r²SCAN and HSE06 bands of a free sheet in VASP, on 18×18 k-points (6 atoms): 1,221 s on 16 vCPUs (AMD EPYC).", "r²SCAN bands of a free sheet with spin–orbit coupling in VASP, on 36×36 k-points (6 atoms): 380 s on 16 vCPUs (AMD EPYC).", "r²SCAN+rVV10 relaxation of a free sheet in VASP, on 8×8 k-points (4 atoms): 206 s on 16 vCPUs (AMD EPYC).", "r²SCAN and HSE06 bands of a free sheet in VASP, on 12×12 k-points (4 atoms): 108 s on 16 vCPUs (Intel Xeon).", "r²SCAN bands of a free sheet with spin–orbit coupling in VASP, on 24×24 k-points (4 atoms): 93 s on 16 vCPUs (AMD EPYC).", "r²SCAN+rVV10 search for the stack's spacing in VASP, on 2×2 k-points (82 atoms): 886 s on 16 vCPUs (AMD EPYC).", "r²SCAN+rVV10 relaxation of the stack in VASP, on 2×2 k-points (82 atoms): 2,261 s on 16 vCPUs (Intel Xeon).", "r²SCAN+rVV10 energy and dipole of the stack in VASP, on 2×2 k-points (82 atoms): 743 s on 16 vCPUs (Intel Xeon).", "r²SCAN+rVV10 energy and dipole of the stack's lower sheet in VASP, on 2×2 k-points (54 atoms): 1,208 s on 16 vCPUs (AMD EPYC).", "r²SCAN+rVV10 energy and dipole of the stack's upper sheet in VASP, on 2×2 k-points (28 atoms): 173 s on 16 vCPUs (Intel Xeon)."]}